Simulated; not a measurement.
{"series": "Reduction of Pt(IV) with n × chloride, at a net charge of 0, to Pt(II), with no proton", "what_changes": "the number of ligands, n", "about": "These values are gathered from the members' own records, and the series may have further members that aren't given here. A pair of members is compared in the methods that have both. The methods disagree on it if two put it in opposite orders, each by more than any stated margin, and it's otherwise too close to tell if one is within that margin. Signs are counted likewise. A percentage is null where the mean size is within the margin. Agreement between methods doesn't show that they're right.", "quantities": [{"quantity": "standard potential against the hydrogen electrode, in V, with 12 outer waters", "methods_and_checks": ["Single points in def2-TZVPD and SMD water, with any CCSD(T) in a local approximation (DLPNO) and near its basis limit, on B3LYP-D4's structures and vibrations of the lowest forms that a learned potential proposed, at 25 °C. Any CCSD(T) has ωB97M-V's outer waters. All methods share their arrangements, which scatter by about 6 kJ/mol a solute, so small differences between members may be chance. Against 76 potentials that were measured, or follow from measured constants, ωB97M-V's values with 12 outer waters were 0.20 V off on average (34% of their mean size), with a mean error of +0.12. The other methods' average misses were: PBE0-D3(BJ) 0.19, r²SCAN-D4 0.31, CCSD(T) 0.08 (on 12). Between like-charged cases that differ only in the ion or the ligand, the 104 changes were off by 35% of their measured mean size, and 96% of the 83 of 0.2 V or more had the right sign. Within one oxidation state, the 46 changes were off by 14% of their measured mean size, and 100% of the 35 of 0.2 V or more had the right sign. The check of ωB97M-V, whose marks were 0.3 V, 50% and 85%, was passed."], "members": [{"member": "n = 1", "note": "[PtCl(OH)₃(H₂O)₂] + 2 e⁻ ⇌ [PtCl(OH)₃]²⁻ + 2 H₂O.", "ωB97M-V": 0.53, "PBE0-D3(BJ)": 0.56, "r²SCAN-D4": 0.32, "CCSD(T)": 0.48}, {"member": "n = 2", "note": "[PtCl₂(OH)₂(H₂O)₂] + 2 e⁻ ⇌ [PtCl₂(OH)₂]²⁻ + 2 H₂O.", "ωB97M-V": 0.73, "PBE0-D3(BJ)": 0.78, "r²SCAN-D4": 0.53, "CCSD(T)": 0.67}, {"member": "n = 3", "note": "[PtCl₃(OH)(H₂O)₂] + 2 e⁻ ⇌ [PtCl₃(OH)]²⁻ + 2 H₂O.", "ωB97M-V": 0.83, "PBE0-D3(BJ)": 0.89, "r²SCAN-D4": 0.63, "CCSD(T)": 0.75}], "agreement": {"margin": 0.05, "all methods": {"on_each_member's_sign": {"agree": 3, "disagree": 0}, "on_each_pair's_order": {"agree": 3, "disagree": 0}}, "PBE0-D3(BJ) against ωB97M-V": {"on_each_member's_sign": {"agree": 3, "disagree": 0}, "on_each_pair's_order": {"agree": 3, "disagree": 0}, "mean_difference": 0.0467, "mean_absolute_difference_as_percent_of_the_mean_size": 6.7, "mean_absolute_difference_in_changes_between_members_as_percent_of_their_mean_size": 10.0}, "r²SCAN-D4 against ωB97M-V": {"on_each_member's_sign": {"agree": 3, "disagree": 0}, "on_each_pair's_order": {"agree": 3, "disagree": 0}, "mean_difference": -0.203, "mean_absolute_difference_as_percent_of_the_mean_size": 29.2, "mean_absolute_difference_in_changes_between_members_as_percent_of_their_mean_size": 3.3}, "CCSD(T) against ωB97M-V": {"on_each_member's_sign": {"agree": 3, "disagree": 0}, "on_each_pair's_order": {"agree": 3, "disagree": 0}, "mean_difference": -0.0633, "mean_absolute_difference_as_percent_of_the_mean_size": 9.1, "mean_absolute_difference_in_changes_between_members_as_percent_of_their_mean_size": 10.0}}}, {"quantity": "standard potential against the hydrogen electrode, in V, with no outer waters", "methods_and_checks": ["Single points in def2-TZVPD and SMD water, with any CCSD(T) in a local approximation (DLPNO) and near its basis limit, on B3LYP-D4's structures and vibrations of the lowest forms that a learned potential proposed, at 25 °C. Each species' form was chosen by ωB97M-V, allowing for outer waters, and so needn't be its lowest without them, or in another method. Against 76 potentials that were measured, or follow from measured constants, ωB97M-V's values with no outer waters were 0.47 V off on average (83% of their mean size), with a mean error of +0.43. The other methods' average misses were: PBE0-D3(BJ) 0.36, r²SCAN-D4 0.27, LC-ωPBE-D3(BJ) 0.44, CCSD(T) 0.29 (on 12). Between like-charged cases that differ only in the ion or the ligand, the 104 changes were off by 29% of their measured mean size, and 99% of the 83 of 0.2 V or more had the right sign. Within one oxidation state, the 46 changes were off by 18% of their measured mean size, and 100% of the 35 of 0.2 V or more had the right sign. The check of ωB97M-V, whose marks were 0.3 V, 50% and 85%, was missed."], "members": [{"member": "n = 1", "note": "[PtCl(OH)₃(H₂O)₂] + 2 e⁻ ⇌ [PtCl(OH)₃]²⁻ + 2 H₂O.", "ωB97M-V": 0.67, "PBE0-D3(BJ)": 0.47, "r²SCAN-D4": 0.28, "LC-ωPBE-D3(BJ)": 0.49, "CCSD(T)": 0.51}, {"member": "n = 2", "note": "[PtCl₂(OH)₂(H₂O)₂] + 2 e⁻ ⇌ [PtCl₂(OH)₂]²⁻ + 2 H₂O.", "ωB97M-V": 0.86, "PBE0-D3(BJ)": 0.66, "r²SCAN-D4": 0.47, "LC-ωPBE-D3(BJ)": 0.69, "CCSD(T)": 0.69}, {"member": "n = 3", "note": "[PtCl₃(OH)(H₂O)₂] + 2 e⁻ ⇌ [PtCl₃(OH)]²⁻ + 2 H₂O.", "ωB97M-V": 1.04, "PBE0-D3(BJ)": 0.83, "r²SCAN-D4": 0.65, "LC-ωPBE-D3(BJ)": 0.86, "CCSD(T)": 0.86}], "agreement": {"margin": 0.05, "all methods": {"on_each_member's_sign": {"agree": 3, "disagree": 0}, "on_each_pair's_order": {"agree": 3, "disagree": 0}}, "PBE0-D3(BJ) against ωB97M-V": {"on_each_member's_sign": {"agree": 3, "disagree": 0}, "on_each_pair's_order": {"agree": 3, "disagree": 0}, "mean_difference": -0.203, "mean_absolute_difference_as_percent_of_the_mean_size": 23.7, "mean_absolute_difference_in_changes_between_members_as_percent_of_their_mean_size": 2.7}, "r²SCAN-D4 against ωB97M-V": {"on_each_member's_sign": {"agree": 3, "disagree": 0}, "on_each_pair's_order": {"agree": 3, "disagree": 0}, "mean_difference": -0.39, "mean_absolute_difference_as_percent_of_the_mean_size": 45.5, "mean_absolute_difference_in_changes_between_members_as_percent_of_their_mean_size": 0.0}, "LC-ωPBE-D3(BJ) against ωB97M-V": {"on_each_member's_sign": {"agree": 3, "disagree": 0}, "on_each_pair's_order": {"agree": 3, "disagree": 0}, "mean_difference": -0.177, "mean_absolute_difference_as_percent_of_the_mean_size": 20.6, "mean_absolute_difference_in_changes_between_members_as_percent_of_their_mean_size": 2.7}, "CCSD(T) against ωB97M-V": {"on_each_member's_sign": {"agree": 3, "disagree": 0}, "on_each_pair's_order": {"agree": 3, "disagree": 0}, "mean_difference": -0.17, "mean_absolute_difference_as_percent_of_the_mean_size": 19.8, "mean_absolute_difference_in_changes_between_members_as_percent_of_their_mean_size": 5.4}}}]}